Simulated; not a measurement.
{"formula": "Ba2Ag7In12", "space_group": "P-6", "property": "electric field gradients and quadrupole couplings", "method": {"name": "r²SCAN", "program": "dft", "known_error": "In our tests on 74 crystals, 83 quadrupole couplings of various elements lay typically 10% from the measured ones, and within 25% four times in five, though small ones can be far off."}, "notes": ["The gradients are for atoms at rest. Vzz is the tensor's principal value of largest size. A coupling is the size of eQVzz/h, for the isotope's tabulated quadrupole moment Q (Stone, IAEA, INDC(NDS)-0833, 2021). A site's number counts its element's sites in the structure's order.", "Spin–orbit coupling is left out, which can move the gradients at and beside In. In our tests it moved some heavy elements' by next to nothing, and Bi's in Bi₂Se₃ by over half."], "caution": "Some of these results are doubtful; see the notes after them.", "values": {"sites": {"Ba1": {"Vzz_1e21_V_per_m2": -2.49, "asymmetry": 0.0, "isotope": "137Ba", "quadrupole_coupling_size_MHz": 14.2, "highest_NQR_line_MHz": 7.12}, "Ba2": {"Vzz_1e21_V_per_m2": -4.36, "asymmetry": 0.0, "isotope": "137Ba", "quadrupole_coupling_size_MHz": 24.9, "highest_NQR_line_MHz": 12.4}, "Ag1": {"Vzz_1e21_V_per_m2": 2.72, "asymmetry": 0.0}, "Ag2": {"Vzz_1e21_V_per_m2": -4.14, "asymmetry": 0.63}, "Ag3": {"Vzz_1e21_V_per_m2": 3.78, "asymmetry": 0.07}, "In1": {"Vzz_1e21_V_per_m2": -6.87, "asymmetry": 0.53, "Vzz_axis": "at right angles to c", "isotope": "115In", "quadrupole_coupling_size_MHz": 128, "highest_NQR_line_MHz": 20.9}, "In2": {"Vzz_1e21_V_per_m2": -5.34, "asymmetry": 0.5, "Vzz_axis": "at right angles to c", "isotope": "115In", "quadrupole_coupling_size_MHz": 99.7, "highest_NQR_line_MHz": 16.3}, "In3": {"Vzz_1e21_V_per_m2": -3.84, "asymmetry": 0.86, "Vzz_axis": "at right angles to c", "isotope": "115In", "quadrupole_coupling_size_MHz": 71.7, "highest_NQR_line_MHz": 11.2}, "In4": {"Vzz_1e21_V_per_m2": 5.82, "asymmetry": 0.91, "Vzz_axis": "at right angles to c", "isotope": "115In", "quadrupole_coupling_size_MHz": 109, "highest_NQR_line_MHz": 16.8}}}, "structure": {"cell": {"a": 11.34, "c": 4.627}, "sites": [["Ba", "1a", 0, 0, 0], ["Ba", "1d", "1/3", "2/3", 0.5], ["Ag", "1e", "2/3", "1/3", 0], ["Ag", "3j", 0.0562, 0.452, 0], ["Ag", "3k", 0.2515, 0.2259, 0.5], ["In", "3j", 0.1187, 0.7282, 0], ["In", "3j", 0.3799, 0.1897, 0], ["In", "3k", 0.0354, 0.2807, 0.5], ["In", "3k", 0.5425, 0.4283, 0.5]], "relaxed_in": "r²SCAN", "starting_structure": "a calculated one from the Alexandria database"}, "ground_state": {"method": "r²SCAN", "program": "dft", "energy_above_hull_meV_per_atom": 56, "magnetic_order": "none"}, "notes_on_the_results": {"notes": ["By Löwdin's projections, In1's p orbital along the axis of Vzz holds 0.81 electrons, and the two across it 0.69 each on average; In2's p orbital along the axis of Vzz holds 0.78 electrons, and the two across it 0.68 each on average; In4's p orbital along the axis of Vzz holds 0.59 electrons, and the two across it 0.66 each on average. These counts move charge from anions to cations, so they compare only between sites with like neighbours, and to about 0.03 electron. In our tests an imbalance of under 0.2 electron followed the gradient poorly.", "At Ba1, Ba2, Ag1, Ag2 and Ag3, a coarser mesh of k-points may change the gradient by up to a quarter, or by 0.04 × 10²¹ V/m² where it is small.", "Where the asymmetry is near 1, Vzz's sign and axis say little."]}, "run_times": {"this_property": ["r²SCAN single point with electric field gradients, 2 runs (21 atoms): 65 s (275 k-points) and 2.6 min (504 k-points) on 16 vCPUs (Intel Xeon).", "r²SCAN single point (21 atoms, 275 k-points): 21 s on 16 vCPUs (AMD EPYC).", "Together these used 65 vCPU-minutes."]}}